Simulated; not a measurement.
{"formula": "La2CoTiO6", "space_group": "P2_1/c", "property": "phonon spectrum", "method": {"name": "harmonic phonons by finite displacements in r²SCAN+U", "program": "The DFT code for the forces and phonopy 4.13 for the interpolation, with our own scripts for the force constants and sums", "known_error": "In our tests of r²SCAN on magnetic insulators, mostly with a U, the highest optical frequency at Γ, without any longitudinal shift, was typically 1% from the measured one and at worst 35% (17 crystals), and the entropy, which lacks the spins' part, up to 22% too low (4)."}, "notes": ["The force constants are from frozen waves at 8 distinct wavevectors, on a superlattice that is at least 11 Å across.", "The LO–TO splitting is from Born charges and ε∞ found by perturbation theory with PBEsol+U, on the crystal as relaxed in PBEsol+U, with a U of 3.32 eV on Co, so the longitudinal modes and the highest frequency are less sure than the rest.", "The sums over the modes are given whether or not the crystal survives to each temperature, and leave out anharmonicity, thermal expansion and the spins' part.", "An instability between the calculated wavevectors could be missed, as could a weak one to a uniform strain.", "The Debye temperature is that of a Debye spectrum with the same mean frequency, and can lie far from the usual one, which rests on the sound waves.", "The dispersion's lines are in the reciprocal axes of the conventional cell, and run from Γ up to the wave that doubles the primitive cell. A point with * is interpolated, which is least sure for the lowest branches, and can make a real mode imaginary. At ζ = 0 the longitudinal modes have their shift for that direction.", "Wavevectors q are in the reciprocal axes of the conventional cell.", "The remaining notes are on the crystal's structure and ground state.", "In our tests on oxides, the gap in r²SCAN with a U missed measured ones by 0.5 eV on average, and was about as often too wide as too narrow.", "r²SCAN+U can choose the wrong magnetic order, or give one to a crystal that really has none."], "caution": "The crystal's structure or ground state is in some doubt; see the notes after the results.", "values": {"has_imaginary_modes": false, "highest_frequency_cm-1": 699, "optical_frequencies_at_gamma_cm-1": [83, 94, 102, 104, 104, 128, 134, 143, 154, 158, 160, 160, 164, 165, 168, 187, 191, 191, 230, 234, 242, 244, 249, 251, 256, 284, 287, 288, 288, 304, 315, 330, 346, 349, 359, 362, 365, 371, 413, 420, 421, 425, 440, 448, 448, 459, 468, 486, 499, 499, 508, 514, 527, 545, 615, 679, 699], "frequencies_at_zone_boundary_cm-1": {"q = (1/2, 1/2, 1/2)": [66, 66, 80, 80, 96, 96, 100, 100, 103, 103, 140, 140, 160, 160, 170, 170, 193, 193, 204, 204, 228, 228, 241, 241, 246, 246, 261, 261, 285, 285, 290, 290, 306, 306, 338, 338, 350, 350, 381, 381, 402, 402, 413, 413, 448, 448, 463, 463, 499, 499, 502, 502, 508, 508, 548, 548, 614, 614, 680, 680], "q = (0, 0, 1/2)": [67, 67, 69, 69, 106, 106, 111, 111, 125, 125, 127, 127, 158, 158, 164, 164, 182, 182, 201, 201, 208, 208, 239, 239, 248, 248, 256, 256, 284, 284, 299, 299, 306, 306, 330, 330, 360, 360, 366, 366, 417, 417, 421, 421, 448, 448, 457, 457, 476, 476, 494, 494, 501, 501, 522, 522, 643, 643, 692, 692], "q = (1/2, 1/2, 0)": [74, 74, 81, 81, 93, 93, 96, 96, 111, 111, 126, 126, 176, 176, 182, 182, 205, 205, 208, 208, 217, 217, 224, 224, 251, 251, 255, 255, 278, 278, 300, 300, 317, 317, 325, 325, 356, 356, 386, 386, 391, 391, 403, 403, 450, 450, 465, 465, 492, 492, 499, 499, 522, 522, 530, 530, 632, 632, 681, 681], "q = (1/2, 0, 0)": [75, 82, 85, 92, 92, 97, 98, 103, 105, 114, 116, 129, 165, 172, 176, 185, 193, 203, 204, 210, 215, 217, 225, 228, 230, 235, 252, 264, 265, 274, 292, 293, 298, 314, 324, 325, 352, 363, 370, 371, 376, 389, 402, 409, 431, 445, 447, 457, 490, 496, 499, 510, 513, 515, 517, 526, 658, 666, 690, 692], "q = (0, 1/2, 1/2)": [75, 75, 84, 84, 87, 87, 104, 104, 104, 104, 130, 130, 184, 184, 185, 185, 193, 193, 200, 200, 222, 222, 238, 238, 245, 245, 254, 254, 286, 286, 296, 296, 303, 303, 337, 337, 360, 360, 377, 377, 382, 382, 407, 407, 440, 440, 452, 452, 486, 486, 494, 494, 509, 509, 517, 517, 664, 664, 687, 687], "q = (1/2, 0, 1/2)": [77, 77, 83, 83, 90, 90, 107, 107, 115, 115, 132, 132, 164, 164, 175, 175, 189, 189, 210, 210, 212, 212, 219, 219, 252, 252, 258, 258, 270, 270, 294, 294, 299, 299, 330, 330, 358, 358, 379, 379, 392, 392, 403, 403, 437, 437, 460, 460, 494, 494, 498, 498, 522, 522, 523, 523, 649, 649, 690, 690], "q = (0, 1/2, 0)": [78, 78, 80, 80, 95, 95, 106, 106, 115, 115, 126, 126, 165, 165, 191, 191, 195, 195, 202, 202, 213, 213, 235, 235, 249, 249, 262, 262, 286, 286, 292, 292, 307, 307, 339, 339, 360, 360, 373, 373, 399, 399, 405, 405, 448, 448, 457, 457, 475, 475, 504, 504, 514, 514, 519, 519, 649, 649, 686, 686]}, "dispersion_cm-1": {"(ζ, 0, 0)": {"ζ = 0": [0, 0, 0, 83, 94, 102, 104, 105, 128, 134, 143, 155, 160, 160, 164, 164, 168, 187, 187, 191, 191, 230, 235, 242, 246, 249, 251, 280, 284, 287, 288, 294, 304, 318, 330, 346, 356, 359, 363, 371, 413, 420, 421, 425, 440, 448, 448, 459, 468, 479, 487, 499, 499, 508, 522, 545, 615, 643, 679, 699], "ζ = 1/4*": [48, 56, 82, 92, 92, 95, 104, 104, 116, 123, 127, 139, 168, 168, 170, 176, 179, 183, 192, 197, 206, 217, 226, 235, 245, 251, 254, 265, 275, 283, 292, 299, 303, 317, 320, 334, 344, 359, 366, 370, 397, 406, 407, 417, 434, 449, 451, 474, 477, 487, 492, 497, 506, 512, 523, 528, 643, 652, 686, 696], "ζ = 1/2": [75, 82, 85, 92, 92, 97, 98, 103, 105, 114, 116, 129, 165, 172, 176, 185, 193, 203, 204, 210, 215, 217, 225, 228, 230, 235, 252, 264, 265, 274, 292, 293, 298, 314, 324, 325, 352, 363, 370, 371, 376, 389, 402, 409, 431, 445, 447, 457, 490, 496, 499, 510, 513, 515, 517, 526, 658, 666, 690, 692]}, "(0, ζ, 0)": {"ζ = 0": [0, 0, 0, 83, 94, 102, 104, 104, 128, 134, 143, 154, 158, 160, 163, 165, 168, 183, 187, 191, 194, 234, 234, 244, 246, 251, 256, 283, 287, 288, 288, 304, 306, 315, 331, 346, 349, 362, 365, 371, 402, 420, 421, 425, 440, 448, 448, 456, 459, 475, 486, 499, 506, 514, 527, 545, 615, 637, 679, 699], "ζ = 1/4*": [46, 52, 65, 86, 97, 99, 106, 109, 123, 126, 129, 134, 159, 168, 172, 180, 182, 190, 192, 193, 203, 228, 236, 241, 242, 257, 259, 273, 284, 290, 298, 298, 301, 313, 329, 338, 353, 359, 368, 387, 388, 413, 416, 417, 445, 447, 450, 456, 469, 474, 487, 506, 509, 515, 524, 535, 631, 643, 680, 696], "ζ = 1/2": [78, 78, 80, 80, 95, 95, 106, 106, 115, 115, 126, 126, 165, 165, 191, 191, 195, 195, 202, 202, 213, 213, 235, 235, 249, 249, 262, 262, 286, 286, 292, 292, 307, 307, 339, 339, 360, 360, 373, 373, 399, 399, 405, 405, 448, 448, 457, 457, 475, 475, 504, 504, 514, 514, 519, 519, 649, 649, 686, 686]}, "(0, 0, ζ)": {"ζ = 0": [0, 0, 0, 83, 94, 102, 104, 104, 128, 134, 143, 158, 160, 160, 164, 165, 168, 183, 187, 191, 191, 230, 234, 242, 248, 249, 251, 278, 284, 287, 288, 304, 311, 319, 330, 346, 349, 359, 365, 371, 413, 420, 421, 425, 440, 448, 448, 459, 462, 468, 486, 499, 499, 508, 526, 545, 615, 643, 679, 699], "ζ = 1/4*": [37, 39, 65, 85, 87, 98, 106, 110, 122, 129, 138, 152, 158, 159, 164, 164, 174, 186, 191, 192, 201, 225, 232, 244, 246, 250, 250, 270, 279, 289, 297, 299, 306, 316, 328, 340, 355, 360, 363, 370, 414, 420, 420, 424, 447, 448, 449, 458, 465, 480, 489, 492, 498, 507, 524, 534, 628, 645, 684, 697], "ζ = 1/2": [67, 67, 69, 69, 106, 106, 111, 111, 125, 125, 127, 127, 158, 158, 164, 164, 182, 182, 201, 201, 208, 208, 239, 239, 248, 248, 256, 256, 284, 284, 299, 299, 306, 306, 330, 330, 360, 360, 366, 366, 417, 417, 421, 421, 448, 448, 457, 457, 476, 476, 494, 494, 501, 501, 522, 522, 643, 643, 692, 692]}}, "density_of_states": {"bin_width_cm-1": 40, "percent_of_modes": [0, 4, 12, 4, 11, 8, 8, 9, 5, 7, 5, 7, 10, 3, 0, 1, 2, 3]}, "mean_frequency_cm-1": 310, "mean_frequency_by_element_cm-1": {"La": 126, "Co": 215, "Ti": 319, "O": 385}, "debye_temperature_of_the_mean_frequency_K": 594, "widest_gap_cm-1": 66, "branch_groups": [{"branches": 56, "range_cm-1": [0, 548], "kinetic_energy_percent": {"O": 58, "La": 21, "Co": 11, "Ti": 10}}, {"branches": 2, "range_cm-1": [614, 666], "kinetic_energy_percent": {"O": 86, "Ti": 12}}, {"branches": 2, "range_cm-1": [679, 699], "kinetic_energy_percent": {"O": 99}}], "zero_point_energy_meV_per_atom": 57.6, "vibrational_free_energy_meV_per_atom": {"50 K": 57, "100 K": 56, "200 K": 45, "298 K": 27, "600 K": -68, "1000 K": -251}, "vibrational_entropy_J_per_K_mol_atoms": {"50 K": 1.5, "100 K": 5.6, "200 K": 14.5, "298 K": 21.9, "600 K": 37.4, "1000 K": 49.7}, "isochoric_heat_capacity_J_per_K_mol_atoms": {"50 K": 3.4, "100 K": 9.0, "200 K": 16.6, "298 K": 20.2, "600 K": 23.6, "1000 K": 24.4}, "isochoric_specific_heat_at_298_K_J_per_g_K": 0.421, "mean_on_site_force_constant_N_per_m": {"La": 177, "Co": 177, "Ti": 333, "O": 161}, "rms_displacement_along_one_axis_at_298_K_Å": {"La": 0.075, "Co": 0.066, "Ti": 0.064, "O": 0.084}, "rms_displacement_along_one_axis_at_0_K_Å": {"La": 0.034, "Co": 0.039, "Ti": 0.038, "O": 0.058}, "rms_displacement_by_axis_at_298_K_Å": {"La": {"a": 0.075, "b": 0.077, "c": 0.074}, "Co": {"a": 0.066, "b": 0.067, "c": 0.067}, "Ti": {"a": 0.063, "b": 0.065, "c": 0.063}, "O": {"a": 0.082, "b": 0.086, "c": 0.084}}}, "structure": {"cell": {"a": 5.561, "b": 5.64, "c": 9.644, "beta": 125.1}, "sites": [["La", "4e", 0.2578, 0.0412, 0.7494], ["Co", "2a", 0, 0, 0], ["Ti", "2d", 0.5, 0, 0.5], ["O", "4e", 0.1771, 0.0213, 0.2587], ["O", "4e", 0.2614, 0.7025, 0.0418], ["O", "4e", 0.3445, 0.2192, 0.0452]], "relaxed_in": "r²SCAN+U (U = 2.3 eV on Co and 1.4 eV on Ti)", "starting_structure": "a calculated one from the Open Quantum Materials Database"}, "ground_state": {"method": "r²SCAN+U", "program": "dft", "energy_above_hull_meV_per_atom": 0, "magnetic_order": "antiferromagnetic"}, "notes_on_the_results": {"notes": ["The optical frequencies at Γ are without the shift of the longitudinal modes, which takes none above the highest.", "The zone's boundary is listed only where a wave doubles the cell. The softest mode there has 85% of its kinetic energy on La. La moves furthest.", "The forces are those of its calculated antiferromagnetic order at 0 K.", "The remaining notes are on the crystal's structure and ground state.", "Learned potentials relaxed some other structures of this formula and put them higher, and DFT didn't calculate them, so one may still be lower."]}, "run_times": {"this_property": ["r²SCAN+U single point, 145 runs (spin-polarised): from 41 s (40 atoms, 32 k-points) to 8.0 min (80 atoms, 16 k-points) on 16 vCPUs, summing to 8.0 h.", "PBEsol+U single point, 2 runs (40 atoms, 16 k-points, spin-polarised): 64 s to 1.8 min each on 4 vCPUs (AMD EPYC).", "PBEsol+U single point (40 atoms, 80 k-points, spin-polarised): 65 s on 16 vCPUs (AMD EPYC).", "PBEsol+U search for the lowest filling of the orbitals (40 atoms, 9 k-points, spin-polarised, light settings): 4.7 min on 4 vCPUs (AMD EPYC).", "PBEsol+U relaxation (40 atoms, 16 k-points, spin-polarised, 6 steps): 69 s on 16 vCPUs (Intel Xeon).", "PBEsol+U single point with band energies, 4 runs (40 atoms, 80 k-points, spin-polarised): from 53 s (bands at 20 k-points) to 93 s (bands at 62 k-points) on 16 vCPUs (AMD EPYC), summing to 4.9 min.", "PBEsol+U DFPT permittivity and Born charges with their ground state (40 atoms, 32 k-points, 128-point k-mesh for the field's response in a reduced basis, spin-polarised): 9.3 min on 32 vCPUs (AMD EPYC).", "phonopy, phonon spectrum and thermal properties from given force constants (20 atoms): 7 s on 4 vCPUs (AMD EPYC).", "phonopy, phonon density of states from given force constants (20 atoms): 3 s on 4 vCPUs (AMD EPYC).", "phonopy, phonon dispersion from given force constants (20 atoms): 2 s on 4 vCPUs (AMD EPYC).", "Together these used 136 vCPU-hours."]}}